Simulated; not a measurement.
{"formula": "Dy2O3", "space_group": "Ia-3", "property": "point defect", "of": {"defect": "Y on Dy's site", "site": ["Dy", "8a", 0, 0, 0]}, "method": {"name": "HSE06 supercell at one k-point, with the atoms relaxed from where r²SCAN left them after a search in PBEsol, and corrected for its size, with r²SCAN's changes of energy in a larger supercell of 160 atoms", "program": "VASP 6.6.1, with our DFT code for the band gap and the permittivities, and pydefect 0.10.1 for the correction", "known_error": "This sort of defect wasn't checked systematically, but donors' levels deeper than 0.1 eV were 0.3 eV from measured ones on average, and anion vacancies' 0.5 eV; those tests had no larger supercell and no relaxation in the hybrid."}, "notes": ["An electron that might trap itself beside it wasn't sought. An element's sites are numbered in the order in which the structure lists them.", "The remaining notes are on the crystal's structure and ground state.", "Dy is calculated as trivalent, with its 4f electrons held in the core, so their moment and levels are left out. Its PAW file is pslibrary's, regenerated with an added f projector that was set by agreement with VASP.", "The gap in r²SCAN is usually too narrow, but the 4f levels that are left out, above all Pr's and Tb's, can really lie inside a wide gap, and make the real one narrower still."], "caution": "Some of these results are doubtful; see the notes after them.", "values": {"stable_charges": null, "transition_levels": null}, "structure": {"cell": {"a": 10.598}, "sites": [["Dy", "8a", 0, 0, 0], ["Dy", "24d", 0.2825, 0, 0.25], ["O", "48e", 0.0986, 0.141, 0.6295]], "relaxed_in": "r²SCAN", "starting_structure": "a calculated one from the Materials Project"}, "ground_state": {"method": "r²SCAN", "program": "our DFT code", "energy_above_hull_meV_per_atom": 0, "magnetic_order_without_4f_moments": "none"}, "notes_on_the_results": {"notes": ["Charges from +2 to −2 were calculated, in a supercell of 80 atoms whose images lie 10.6 Å apart. There, at one mean-value k-point, away from Γ, VASP relaxed 39 defect structures with PBEsol, and then, with r²SCAN, the best at each charge that the defect held. A relaxation stops, often at its first step in the second functional, once it is predicted to gain under 4 meV more in the first or 8 meV in the second, and that gain is counted. One that runs out of steps may have up to 50 meV left. The size correction (after Kumagai and Oba) uses a static permittivity of 12.8. Each of two sites of Dy had its own search through the charges. The numbers here are for the site Dy1, on which the defect costs least in r²SCAN, to within 0.1 eV, in mid-gap.", "VASP then relaxed the perfect cell and four of the defect's structures in HSE06, on the same lattice. The perfect cell's atoms moved by up to 0.01 Å, which gained 0.01 eV, and the defect's structures were given the same moves beforehand. The valence-band top is the perfect cell's highest level, moved by r²SCAN's step from its k-point to the true top, and the gap of 5.5 eV is HSE06's by our DFT code. The 4f electrons of Dy are held in the core, so any band edge, level or trapping that they would bring is left out.", "With r²SCAN, VASP also relaxed the states that are stable or nearly so in a larger supercell, of 160 atoms whose images lie 15.0 Å apart, and corrected them likewise. That changed their energies by 0.00 eV at +1, 0.00 eV at 0 and +0.02 eV at −2. HSE06 wasn't run in that cell, and its energies at those charges are given the same changes.", "Its levels in HSE06 aren't settled, since the study in r²SCAN, with self-interaction taken out, traps a hole on it, and the hybrid binds it less than that study does, and by under 0.6 eV if at all, starting from a structure from that study.", "Counting from the valence-band top, the study from r²SCAN's energies, in the same gap, has (+1/0) at 0.49 eV. That study's energy at a charge of +1 isn't plain r²SCAN's, whose self-interaction tends to spread a carrier. The trapped hole's energy is taken from its orbital, as calculated in the same structure without that carrier. Not all of that study's levels are settled.", "These further numbers aren't settled. By HSE06's own states, at +2, +1, 0 and −2, (+2/+1) lies 0.09 eV above the valence-band top, and (+1/0) lies 0.14 eV above the valence-band top.", "The remaining notes are on the crystal's structure and ground state.", "Only estimates put some other structures of this formula higher, so one may still be lower. They rest partly on a stored DFT result in VASP's r²SCAN+rVV10, shifted by a fit to the scale of our DFT code's r²SCAN, and partly on a structure that a learned potential relaxed, and DFT didn't."]}, "run_times": {"this_property": ["Our DFT code, r²SCAN single point (40 atoms, 3×3×3 k-mesh): 10 s on 4 vCPUs (AMD EPYC).", "Our DFT code, HSE06 single point with band energies (40 atoms, 2×2×2 k-mesh, bands at 2 k-points): 2.6 min on 16 vCPUs (AMD EPYC).", "Our DFT code, r²SCAN single point with band energies (40 atoms, 32 k-points, bands at 4 k-points): 18 s on 4 vCPUs (AMD EPYC).", "Our DFT code, r²SCAN DFPT Γ-point phonons, permittivity and Born charges with their ground state (40 atoms, 3×3×3 k-mesh): 9.3 min on 16 vCPUs (AMD EPYC).", "pydefect, finite-size charge corrections, 56 runs: 2 to 7 s each on 4 vCPUs, summing to 2.4 min.", "Its runs, timed or not, include those on the perfect crystal, and the semilocal search for the defect's structures."]}}